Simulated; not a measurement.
{"molecule": "MeNH2", "what": "The cross section and rate for the ionisation of methylamine by electrons, with its polarisability, in the gas", "formula": "CH5N", "smiles": "CN", "about": "Each species is calculated as one molecule in vacuum, in its lowest form found. Molecules are chosen to fill series, and some have never been made.", "series": ["The ions of the primary amines RNH2, in the gas", "The ions of alkylamines, in the gas", "The ions of CNHₙ, in the gas"], "method": {"structure": "The lowest form found of the neutral, a singlet, from starts that the learned potential OrbMol-v2 proposed. It was relaxed in ωB97X-D3(BJ), in PySCF.", "cross_section": "The binary-encounter-Bethe (BEB) model of Kim and Rudd (Phys. Rev. A 50, 3954), a formula with no fitted constant, on the binding and kinetic energies of Hartree–Fock orbitals from PySCF 2.15.1. Those are in def2-TZVP. The level with the largest share (100%) of the orbital that ωB97X-D3(BJ)'s ion lacks is moved to ωB97M-V's vertical ionisation energy, as is any that lies above that, and the others keep Hartree–Fock's energies, which are often too deep. The rates depend strongly on those levels, so they're rougher than the peak. It's the total over all the ions that a collision gives, but leaves out excitation followed by autoionisation. Orbitals of like energies are listed together.", "on_G₀W₀'s_levels": "The same sum, on ωB97X-D3(BJ)'s orbitals in that basis, with their binding energies from PySCF's G₀W₀ (density-fitted, by analytic continuation), and with no level moved. Each estimates a band of the photoelectron spectrum, without spin–orbit coupling, though beyond about 20 eV a real band often breaks up into satellites. Levels that DFT puts deeper than 40 eV only keep DFT's energies, and are marked so. A level's make-up is Löwdin's, in the free atoms' orbitals.", "dipole_and_polarisability": "ωB97M-V without its VV10 term, in PySCF, with all electrons in x2c-TZVPPall and diffuse functions. The polarisability is the electronic part alone, from the dipole in small static fields."}, "checks_against_measurements": ["On 13 measured peak cross sections of main-group molecules (etchants, CO2 and halides of Si, Ga, Ge and Sn), BEB on Hartree–Fock's levels is off by a mean of 1.54 Å² (20.6%), and it misses the limits that were set beforehand (20% in values, 50% in their differences, and 85% of those with the right sign). Its mean signed error is -9.8%, and its largest is 3.71 Å². Its differences between related molecules are 38% off, and 10 of the 11 that are clearly not zero have the right sign. On those 13, BEB on G₀W₀'s levels is off by 22.7%, and misses the limits too. On 7 more (alcohols, oxides of nitrogen and C2H2), which are too few to judge, the two are off by 12.5% and 20.6%, or 16.1% and 19.5% with a rough value for SiMe4.", "The rates, and the cross sections away from the peak, aren't checked.", "On 240 measured photoelectron bands up to 20 eV, of 50 small closed-shell molecules with no metal (matched in order), G₀W₀ is off by a mean of 0.24 eV (1.6%) and at most 1.0 eV, which passes the limit of 3% that was set beforehand. On 58 measured first bands of closed shells, many with heavy atoms, G₀W₀ is off by a mean of 0.15 eV (1.3%) and at most 0.5 eV, which passes the limit of 3% that was set beforehand. Radicals' aren't checked.", "On 16 measured polarisabilities (of hydrides, halides, three metallocenes and OsO4), ωB97M-V is off by a mean of 0.31 Å³ (3.6%), which passes the limit of 6% that was set beforehand, as do its trends. Its mean signed error is -2.2%, and its largest is 0.93 Å³. Its differences between related molecules are 11% off, and 23 of the 23 that are clearly not zero have the right sign."], "vertical_ionisation_energy_eV": {"ωB97M-V": 9.67, "PBE0-D3(BJ)": 9.53, "r²SCAN-D4": 9.43, "B2GP-PLYP-D3(BJ)": 9.65, "CCSD(T)": 9.74}, "Hartree–Fock_orbitals_[binding_eV,kinetic_eV,electrons]": [[10.6, 42.7, 2, "moved to the ionisation energy"], [14.0, 30.8, 2], [15.1, 34.1, 2], [16.4, 32.3, 2], [18.0, 31.8, 2], [24.3, 37.6, 2], [31.8, 47.3, 2], [305.9, 436.0, 2], [422.8, 601.9, 2]], "BEB_cross_section_Å²": {"10 eV": 0.0379, "12 eV": 0.284, "15 eV": 0.679, "20 eV": 1.82, "30 eV": 3.65, "50 eV": 5.27, "70 eV": 5.67, "100 eV": 5.58, "200 eV": 4.48, "500 eV": 2.64, "1000 eV": 1.6}, "its_peak": {"eV": 78, "Å²": 5.69}, "BEB_rate_coefficient_for_Maxwellian_electrons_m³_per_s": {"kT = 2 eV": {"value": 1.4e-16, "with_the_methods'_highest_and_lowest_ionisation_energies": [1.3e-16, 1.6e-16]}, "kT = 3 eV": {"value": 1e-15, "with_the_methods'_highest_and_lowest_ionisation_energies": [1e-15, 1.1e-15]}, "kT = 5 eV": {"value": 6.8e-15, "with_the_methods'_highest_and_lowest_ionisation_energies": [6.7e-15, 7.2e-15]}, "kT = 10 eV": {"value": 3.7e-14, "with_the_methods'_highest_and_lowest_ionisation_energies": [3.6e-14, 3.8e-14]}}, "on_G₀W₀'s_levels": {"G₀W₀_levels_[binding_eV,kinetic_eV,electrons,make-up]": [[9.8, 43.9, 2, "78% N 2p"], [13.6, 31.5, 2, "44% H 1s, 40% C 2p"], [14.5, 33.6, 2, "45% C 2p, 26% N 2p"], [15.5, 33.7, 2, "41% C 2p, 32% N 2p"], [17.2, 32.3, 2, "50% N 2p, 28% H 1s"], [22.1, 38.8, 2, "37% H 1s, 34% C 2s"], [27.9, 48.1, 2, "50% N 2s, 25% H 1s"], [279.8, 435.5, 2, "99% C 1s", "DFT's"], [391.5, 601.4, 2, "100% N 1s", "DFT's"]], "BEB_cross_section_Å²": {"10 eV": 0.0205, "12 eV": 0.253, "15 eV": 0.694, "20 eV": 1.96, "30 eV": 3.92, "50 eV": 5.61, "70 eV": 6.01, "100 eV": 5.89, "200 eV": 4.71, "500 eV": 2.77, "1000 eV": 1.68}, "its_peak": {"eV": 76, "Å²": 6.03}, "BEB_rate_coefficient_for_Maxwellian_electrons_m³_per_s": {"kT = 2 eV": 1.3e-16, "kT = 3 eV": 1.1e-15, "kT = 5 eV": 7.2e-15, "kT = 10 eV": 3.9e-14}, "agreement": "Its first level, at 9.81 eV, is 1% above ωB97M-V's vertical ionisation energy. Its peak is 6% above that on Hartree–Fock's levels, and its rate at kT = 3 eV is 1% above theirs."}, "in_ωB97M-V": {"dipole_moment_D": 1.33, "mean_polarisability_Å³": 3.82}, "atoms_in_ωB97X-D3(BJ)_Å": "C 0.000 0.000 0.000; N 1.436 -0.014 0.273; H -0.275 -0.197 -1.046; H -0.410 0.974 0.279; H -0.492 -0.750 0.625; H 1.835 -0.912 0.029; H 1.911 0.682 -0.290", "run_times": ["ωB97X-D3(BJ) relaxations of a neutral species, with its vibrations, and its single points in four functionals and with spin–orbit coupling, and its ions at that structure, its Hartree–Fock orbitals and its dipole in small fields, in PySCF (7 atoms): 76 s on 4 vCPUs (AMD EPYC).", "ωB97X-D3(BJ) single points of a neutral and its cation, with the neutral's Hartree–Fock orbitals and G0W0 levels, in PySCF (7 atoms): 11 s on 4 vCPUs (AMD EPYC)."]}